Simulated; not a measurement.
{"formula": "CaLaZn2Si2", "space_group": "P-3m1", "property": "relaxed structure and formation energy", "method": {"name": "r²SCAN", "program": "dft", "known_error": "On alloys and other crystals with few anions or none in our tests, it missed measured formation enthalpies by 0.05 eV per atom and volumes by 1.5% on average. Its competing phases and elements may have used any of our builds. Put on one zero, their energies agreed within 0.13 meV per atom in nine of ten, but about one magnetic run in fifty ended in another state."}, "notes": ["A learned potential took the relaxation's first steps, and DFT finished it. No distortion of lower symmetry was looked for, except any that an order of spins or orbitals brings, so the crystal may be unstable against one.", "The hull is built from a list of measured and predicted phases of these elements, in the same method. Most of those were relaxed by a learned potential and then loosely by DFT, which in a few left the potential's cell as it was.", "The states at the Fermi level are averaged over about 0.1 eV.", "Our list of phases has no other structure of this formula, so none was compared."], "structure": {"cell": {"a": 4.197, "c": 8.593}, "sites": [["Ca", "1a", 0, 0, 0], ["La", "1b", 0, 0, 0.5], ["Zn", "2d", "1/3", "2/3", 0.2506], ["Si", "2d", "1/3", "2/3", 0.7517]], "relaxed_in": "r²SCAN", "before_relaxation": {"source": "a calculated one from the Open Quantum Materials Database", "space_group": "P-3m1", "cell": {"a": 4.22, "c": 8.499}, "sites": [["Ca", "1a", 0, 0, 0], ["La", "1b", 0, 0, 0.5], ["Zn", "2d", "1/3", "2/3", 0.2507], ["Si", "2d", "1/3", "2/3", 0.7497]]}}, "values": {"formation_energy_eV_per_atom": -0.627, "energy_above_hull_meV_per_atom": 0, "cohesive_energy_eV_per_atom": 3.68, "band_gap_eV": 0.0, "states_at_fermi_level_per_eV_per_atom": 0.41, "unenhanced_sommerfeld_coefficient_mJ_per_K2_per_mol_of_atoms": 0.96, "density_g_per_cm3": 4.64, "volume_Å3_per_atom": 21.85, "magnetic_order": "none", "dimensions_of_bonding": 3, "is_polar": false, "nearest_neighbours_Å": {"Zn–Si": 2.42, "Ca–Si": 3.23, "La–Zn": 3.23}, "neighbours": {"Ca": "6 Si at 3.23 Å and 6 Zn at 3.24 Å", "La": "6 Zn at 3.23 Å and 6 Si at 3.25 Å", "Zn": "3 Si at 2.42 Å, 3 La at 3.23 Å and 3 Ca at 3.24 Å", "Si": "3 Zn at 2.42 Å, 3 Ca at 3.23 Å and 3 La at 3.25 Å"}, "lowest_mixture_of_other_formulas": [{"formula": "CaZnSi", "space_group": "P6_3/mmc", "share_of_atoms": 0.5, "formation_energy_eV_per_atom": -0.53, "structure_is_from": "the Materials Project"}, {"formula": "LaZnSi", "space_group": "P6_3/mmc", "share_of_atoms": 0.5, "formation_energy_eV_per_atom": -0.723, "structure_is_by_analogy": true}], "energy_above_that_mixture_meV_per_atom": -1}, "notes_on_the_results": {"notes": ["The formation energy is relative to fcc Ca, double hcp La, hcp Zn and diamond Si.", "The relaxed crystal is itself among the listed phases, one from OQMD.", "No lower state came from starting with parallel or opposed spins."]}, "run_times": {"relaxation_and_ground_state": ["The learned potential PET-MAD, first guess at the structure, which DFT may not use (6 atoms): 12 s on 4 vCPUs (Intel Xeon).", "r²SCAN single point, 8 runs: from 6 s (6 atoms, 300 k-points, light settings) to 16 s (12 atoms, 150 k-points, spin-polarised, light settings) on 4 vCPUs (AMD EPYC), summing to 83 s.", "r²SCAN single point, 2 runs (12 atoms, 200 k-points, spin-polarised, light settings): 10 to 12 s each on 16 vCPUs (AMD EPYC).", "r²SCAN relaxation (6 atoms, 375 k-points, 5 steps): 15 s on 4 vCPUs (AMD EPYC).", "r²SCAN relaxation (6 atoms, 882 k-points, 4 steps): 10 s on 16 vCPUs (AMD EPYC).", "r²SCAN single point with band energies (6 atoms, 450 k-points, bands at 212 k-points): 18 s on 4 vCPUs (AMD EPYC).", "Together these used 17 vCPU-minutes."]}}